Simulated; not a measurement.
{"formula": "CaC12", "space_group": "P6/mmm", "property": "Bader charges", "method": {"name": "r²SCAN+rVV10, with Bader's analysis of the density", "program": "our DFT code", "known_error": "In our tests on over 100 crystals, our DFT code's and VASP's mean charges of an element differed by 0.01 e in the median, and by about 0.3 e at most, in perchlorates, where our DFT code's match a calculation with all the electrons."}, "notes": ["A Bader charge is not an oxidation state: in a salt it's usually smaller, and in an alloy it also counts how the atoms share the space.", "Our own script averages the atoms' charges, and gives any maximum of the density on a bond between two like atoms of a non-metal or metalloid to those atoms.", "Electrons between the atoms, as in an electride, count as an atom's unless the density has a maximum there."], "values": {"mean_charges_e": {"Ca": 1.32, "C": -0.11}, "mean_basin_volumes_Å3": {"Ca": 16.1, "C": 8.9}}, "structure": {"cell": {"a": 4.287, "c": 7.743}, "sites": [["Ca", "1a", 0, 0, 0], ["C", "12n", 0.3331, 0, 0.293]], "relaxed_in": "r²SCAN+rVV10", "starting_structure": "a calculated one, made by putting other elements into a structure from the Materials Project or the Crystallography Open Database and relaxing it with the learned potential PET-OMat"}, "ground_state": {"method": "r²SCAN+rVV10", "program": "our DFT code", "energy_above_hull_meV_per_atom": 28, "magnetic_order": "none"}, "run_times": {"this_property": ["Our DFT code, r²SCAN+rVV10 single point with Bader charges (13 atoms, 1,008 k-points): 17 s on 4 vCPUs (AMD EPYC)."]}}